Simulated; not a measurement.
{"formula": "FrCeAgS3", "space_group": "Cmcm", "property": "electric field gradients and quadrupole couplings", "method": {"name": "r²SCAN+rVV10", "program": "dft", "known_error": "In our tests on 74 crystals, 83 quadrupole couplings of various elements lay typically 10% from the measured ones, and within 25% four times in five, though small ones can be far off."}, "notes": ["The gradients are for atoms at rest. Vzz is the tensor's principal value of largest size. A coupling is the size of eQVzz/h, for the isotope's tabulated quadrupole moment Q (Stone, IAEA, INDC(NDS)-0833, 2021). A site's number counts its element's sites in the structure's order.", "Spin–orbit coupling is left out, which can move the gradients at and beside Ce. In our tests it moved some heavy elements' by next to nothing, and Bi's in Bi₂Se₃ by over half.", "We haven't compared a gradient at Fr with measurement, so the known error doesn't cover it.", "The remaining notes are on the crystal's structure and ground state.", "Nearly all the compounds of Fr from which the hull is built are copies of like elements' compounds, so a missing competing phase is likelier than usual.", "r²SCAN leaves the 4f electron of trivalent Ce at the Fermi level, which can make an insulator a metal. A partly filled 4f shell has several states in r²SCAN, and a calculation can end in one that is up to 0.1 eV per atom above the lowest.", "r²SCAN+rVV10 puts Cu's and Ag's filled d levels too high, so such a compound's gap is typically 0.6 to 1.1 eV too narrow, and can close.", "With spin–orbit coupling a gap in r²SCAN+rVV10 is usually too narrow, so it needn't be nearer the real one than the gap without."], "caution": "Some of these results are doubtful; see the notes after them.", "structure": {"cell": {"a": 4.156, "b": 15.364, "c": 10.582}, "sites": [["Fr", "4c", 0, 0.2587, 0.25], ["Ag", "4c", 0, 0.5423, 0.25], ["Ce", "4a", 0, 0, 0], ["S", "4c", 0, 0.9464, 0.25], ["S", "8f", 0, 0.3851, 0.5402]], "relaxed_in": "r²SCAN+rVV10", "starting_structure": "a guess, made by putting other elements into another crystal's structure, with its cell estimated from like compounds, by learned potentials and a fit to DFT's volumes"}, "values": {"sites": {"Fr": {"Vzz_1e21_V_per_m2": 17.7, "asymmetry": 0.2}, "Ag": {"Vzz_1e21_V_per_m2": -3.52, "asymmetry": 0.65}, "Ce": {"Vzz_1e21_V_per_m2": 7.84, "asymmetry": 0.83}, "S1": {"Vzz_1e21_V_per_m2": -3.49, "asymmetry": 0.99, "isotope": "33S", "quadrupole_coupling_size_MHz": 5.85, "highest_NQR_line_MHz": 3.37}, "S2": {"Vzz_1e21_V_per_m2": 4.66, "asymmetry": 0.01, "Vzz_axis": "towards a neighbouring Ag", "isotope": "33S", "quadrupole_coupling_size_MHz": 7.83, "highest_NQR_line_MHz": 3.91}}}, "ground_state": {"method": "r²SCAN+rVV10", "program": "dft", "energy_above_hull_meV_per_atom": 0, "magnetic_order": "none"}, "notes_on_the_results": {"notes": ["By Löwdin's projections, S1's p orbital along the axis of Vzz holds 1.55 electrons, and the two across it 1.62 each on average; S2's p orbital along the axis of Vzz holds 1.58 electrons, and the two across it 1.60 each on average. These counts move charge from anions to cations, so they compare only between sites with like neighbours, and to about 0.03 electron. In our tests an imbalance of under 0.2 electron followed the gradient poorly.", "Where the asymmetry is near 1, Vzz's sign and axis say little.", "The remaining notes are on the crystal's structure and ground state.", "Its Ce comes out tetravalent, with no moment, which is doubtful in a compound without N, O, F or Cl: in our tests Ce was trivalent in all 30 such compounds that had a gap and a measured structure, though most of their formulas ask for that. So the real crystal, if it exists, may have moments on Ce, and then a narrower gap or none, whatever the method's usual error."]}, "run_times": {"this_property": ["r²SCAN+rVV10 single point with electric field gradients (12 atoms, 120 k-points): 1.7 min on 4 vCPUs (Intel Xeon).", "r²SCAN+rVV10 single point (12 atoms, 120 k-points): 1.7 min on 4 vCPUs (Intel Xeon).", "Together these used 14 vCPU-minutes."]}}